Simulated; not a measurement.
{"formula": "C14H26N2O12Zn", "space_group": "P-1", "property": "Seebeck coefficient against doping and temperature", "of": {"carriers": "electrons"}, "method": {"name": "Boltzmann equation at a constant relaxation time, on HSE06's bands with spin–orbit coupling, as our own script fitted them to its levels and r²SCAN's", "program": "The DFT code and BoltzTraP2 26.3.1", "known_error": "In our only tests with gaps over 1 eV in r²SCAN, on three oxides and TiCoSb, whose gaps reach 2.2 eV, it fell short of all 14 measured coefficients, typically by a third."}, "notes": ["BoltzTraP2 interpolated the bands from 122 k-points that symmetry leaves distinct, and misses further points near the edges by about 2 meV.", "Each mass is that of one parabolic band with as many electrons and the same conductivity or Seebeck coefficient.", "While one sign of carrier conducts, the coefficient depends on how the relaxation time changes with energy, and not on its length. The second set of values has scattering in proportion to the density of states, which in doped crystals missed measurements by more, nearly always falling short, and sometimes had the wrong sign.", "The highest power factor is sought among the dopings of 10¹⁷ to 10²¹ per cm³ that give the coefficient the carriers' own sign, and leave the Fermi level within 0.5 eV of the gap.", "Doping only moves the Fermi level in the static crystal's bands, which is crude at 10²¹ per cm³. Phonon drag and polarons are left out, and whether the crystal can be so doped or so heated isn't calculated.", "The remaining notes are on the crystal's structure and ground state.", "The gap in r²SCAN+rVV10 is typically 20 to 30% too narrow, by our tests."], "caution": "Some of these results are doubtful; see the notes after them.", "structure": {"cell": {"a": 6.74, "b": 7.759, "c": 9.667, "alpha": 79.62, "beta": 86.19, "gamma": 71.97}, "sites": [["N", "2i", 0.0388, 0.8066, 0.188], ["H", "2i", 0.0759, -0.0158, 0.6957], ["H", "2i", 0.1064, 0.1851, 0.4752], ["H", "2i", 0.1223, 0.357, 0.299], ["H", "2i", 0.145, 0.5798, 0.0892], ["H", "2i", 0.2412, 0.0893, 0.1724], ["H", "2i", 0.2418, 0.1961, 0.0182], ["H", "2i", 0.3093, 0.7663, 0.8671], ["H", "2i", 0.3996, 0.8166, 0.997], ["H", "2i", 0.3815, 0.3817, 0.8395], ["H", "2i", 0.4022, 0.9058, 0.4069], ["H", "2i", 0.4176, 0.3694, 0.6092], ["H", "2i", 0.4463, 0.1739, 0.8128], ["H", "2i", 0.5016, 0.0537, 0.3318], ["Zn", "1a", 0, 0, 0], ["C", "2i", 0.0081, 0.5638, 0.4348], ["C", "2i", 0.0293, 0.1317, 0.6916], ["C", "2i", 0.047, 0.2465, 0.5676], ["C", "2i", 0.0787, 0.5009, 0.3082], ["C", "2i", 0.0923, 0.6254, 0.1888], ["C", "2i", 0.3972, 0.6462, 0.6458], ["C", "2i", 0.4527, 0.4946, 0.5625], ["O", "2i", 0.1497, 0.1591, 0.0936], ["O", "2i", 0.2923, 0.8652, 0.9237], ["O", "2i", 0.3512, 0.6036, 0.774], ["O", "2i", 0.4005, 0.8045, 0.5879], ["O", "2i", 0.4038, 0.2521, 0.8855], ["O", "2i", 0.4225, 0.9728, 0.3131]], "relaxed_in": "r²SCAN+rVV10", "starting_structure": "a measured one from the Crystallography Open Database"}, "values": {"net_doping_per_cm3": [1e+18, 1e+19, 1e+20, 1e+21], "seebeck_coefficient_microvolt_per_K": {"300 K": [-706, -508, -308, -96], "600 K": [-729, -530, -330, -116], "900 K": [-733, -534, -334, -118]}, "seebeck_coefficient_with_scattering_by_density_of_states_microvolt_per_K": {"300 K": [-740, -541, -342, -126], "600 K": [-752, -553, -353, -134], "900 K": [-747, -549, -349, -129]}, "seebeck_coefficient_by_axis_microvolt_per_K": {"best conducting": {"300 K": [-708, -510, -310, -97], "600 K": [-729, -531, -331, -116], "900 K": [-733, -534, -334, -117]}, "second": {"300 K": [-647, -449, -249, -54], "600 K": [-699, -501, -302, -110], "900 K": [-725, -527, -328, -127]}, "third": {"300 K": [-698, -500, -301, -96], "600 K": [-740, -542, -343, -134], "900 K": [-751, -552, -353, -141]}}, "conductivity_over_relaxation_time_1e18_per_ohm_m_s": {"300 K": [0.0052, 0.052, 0.52, 4.9], "600 K": [0.0047, 0.047, 0.47, 4.3], "900 K": [0.0041, 0.041, 0.41, 3.6]}, "conductivity_over_relaxation_time_by_axis_1e18_per_ohm_m_s": {"best conducting": {"300 K": [0.015, 0.15, 1.5, 14], "600 K": [0.014, 0.14, 1.4, 13], "900 K": [0.012, 0.12, 1.2, 11]}, "second": {"300 K": [0.00047, 0.0047, 0.044, 0.25], "600 K": [0.00029, 0.0029, 0.028, 0.22], "900 K": [0.00023, 0.0023, 0.023, 0.19]}, "third": {"300 K": [7.9e-05, 0.00079, 0.0078, 0.068], "600 K": [7.3e-05, 0.00073, 0.0072, 0.067], "900 K": [6.8e-05, 0.00068, 0.0068, 0.063]}}, "fermi_level_above_the_conduction_band_bottom_eV": {"300 K": [-0.17, -0.11, -0.05, 0.04], "600 K": [-0.36, -0.24, -0.12, 0.03], "900 K": [-0.56, -0.38, -0.2, 0.01]}, "conductivity_mass_in_electron_masses": {"300 K": [5.4, 5.4, 5.5, 5.7], "600 K": [6.0, 6.0, 6.1, 6.5], "900 K": [6.9, 6.9, 7.0, 7.8]}, "seebeck_mass_in_electron_masses": {"300 K": [5.2, 5.2, 5.0, 3.4], "600 K": [3.1, 3.1, 3.0, 2.2], "900 K": [2.1, 2.1, 2.1, 1.5]}, "highest_power_factor_over_relaxation_time_1e10_W_per_m_K2_s": {"300 K": 6.9, "600 K": 7.8, "900 K": 6.9}, "doping_at_that_power_factor_per_cm3": {"300 K": 4e+20, "600 K": 4e+20, "900 K": 4e+20}, "seebeck_coefficient_at_that_power_factor_microvolt_per_K": {"300 K": -188, "600 K": -196, "900 K": -199}, "gap_of_these_bands_eV": 4.22}, "ground_state": {"method": "r²SCAN+rVV10", "program": "dft", "energy_above_hull_meV_per_atom": 115, "magnetic_order": "none"}, "notes_on_the_results": {"notes": ["The electrons are so heavy that they may hop rather than move in bands, which the calculation assumes.", "The bands are r²SCAN's, corrected by a fit to HSE06's own levels at 60 k-points. Near the edges the fit misses a point that is left out of it by about 25 meV, on average.", "The bands have a gap of 4.22 eV, against a gap of 2.88 eV in r²SCAN with spin–orbit coupling.", "Within 0.3 eV of their bottom, the conduction bands have minima at the zone-boundary point k = (0.5, 0.5, 0.5) (one valley). Here k is in the reciprocal axes of the conventional cell. Near the valence band's top the fit misses one of HSE06's own levels by 83 meV. Valleys with a barrier of under 15 meV between them count as one.", "The values without an axis are for grains of all orientations side by side. In so low a symmetry the axes are the conductivity's principal ones, which are found anew at each doping and temperature. It can conduct under 5% as well along the second and along the third as it does at best, so the coefficient there is of little use.", "The remaining notes are on the crystal's structure and ground state.", "Its volume ends 6% smaller than in the measured structure from which it began. The calculation leaves out thermal and zero-point expansion."]}, "run_times": {"this_property": ["r²SCAN single point, 2 runs (55 atoms): 9 s (24 k-points) and 21 s (90 k-points) on 16 vCPUs (AMD EPYC).", "r²SCAN single point with band energies, 2 runs (55 atoms, 24 k-points): 17 s (bands at 59 k-points) and 23 s (bands at 107 k-points) on 16 vCPUs (AMD EPYC).", "r²SCAN+SOC single point with band energies, 5 runs (55 atoms, 24 k-points): from 25 s (bands at 6 k-points) to 74 s (bands at 50 k-points) on 16 vCPUs (Intel Xeon), summing to 4.6 min.", "Gaussian-process model of a hybrid's correction to the bands, 5 runs: 2 to 3 s each on 4 vCPUs, summing to 12 s.", "HSE06+SOC single point with band energies, 5 runs (55 atoms, 8 k-points, light settings): from 89 s (bands at 12 k-points) to 4.1 min (bands at 9 k-points) on 32 vCPUs (Intel Xeon), summing to 11 min.", "BoltzTraP2, band interpolation and Boltzmann transport (55 atoms, 16 bands, 122 irreducible k-points): 3 s on 4 vCPUs (AMD EPYC).", "BoltzTraP2, band interpolation and search for valleys (55 atoms, 16 bands, 122 irreducible k-points): 2 s on 4 vCPUs (AMD EPYC).", "Together these used 7.7 vCPU-hours."]}}